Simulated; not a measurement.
{"step": "Mo(NH2)F6* → MoF6* + NH2*", "face": "β-Mo₂N(001)", "about": "Part of a network of reactions for the thermal atomic layer deposition of Mo2N on itself. The slab was cut from the crystal at rev-vdW-DF2's lattice (a = 4.244, c = 7.987 Å), and is 10.3 Å thick, with its lowest 67% of atoms held and Mo and N outermost. In rev-vdW-DF2 it had the lowest surface energy of 12 endings with the film's own formula, of 8 low-index faces that aren't polar, each in its smallest cell. In rev-vdW-DF2's tests of this slab with Cl, CO and an adatom, a finer k-mesh than the energies' moved an energy of adsorption by up to 0.03 eV (1.3%), a wider cell (where the site was the same) by 0.01 eV (0.4%), and more held layers by 0.01 eV (0.6%), where the percentages are of those energies' mean size. In rev-vdW-DF2 3.5% of the bulk crystal's phonon modes are imaginary, down to 125i cm⁻¹, so it may distort, though this slab didn't. By that functional's static energies this ending would take up more N wherever the film is stable, so a lone fragment here binds to a face that would probably be partly covered. Vibrations are taken on a rigid slab, so by the reduced mass the stretch of a bond to one of its N, other than H's, can be a quarter or more too low. The film is taken to be this form of the crystal, though it may grow in another, or be amorphous.", "method": "Plane-wave PAW DFT in our DFT code. rev-vdW-DF2 made the structures and vibrations, from starts that learned potentials proposed, and r²SCAN+rVV10, optB88-vdW and RPBE are single points on those structures. optB88-vdW is close kin to rev-vdW-DF2, so their agreement shows little, and RPBE has no dispersion, so it binds large fragments too weakly. A star marks what is adsorbed. Each fragment is alone in its cell on a clean face, where a film that grows is crowded and rough. Energies are electronic, with no zero-point energy unless they say so. The slab is Mo72N36, with its lowest 72 atoms held, in a cell of 1.08 nm² by 27.5 Å, with a dipole correction. Its k-mesh is 2×2 shifted for structures and 3×3 shifted for energies, which are extrapolated from a Gaussian smearing of 0.2 eV. Each energy had a search for lower electronic states. rev-vdW-DF2's also tested for a magnet, and the other methods have spin only where it found one. Wavenumbers are with the slab held still, so by the reduced mass the stretch of a bond to one of its atoms is too low, by up to about half where that atom is much the lighter. Reactants and products are each at their lowest found, and apart, from runs that aren't among those timed here. For a metal complex that any cycle doses, a whole silane, H2, O2, O3 and N2O, that is only among the forms in which it lands from the gas. Atoms count as bonded within 1.22 times the sum of their covalent radii plus 0.1 Å, and hollows of different stacking aren't told apart.", "search": "The learned potential PET-MAD began 18 scans and 40 guesses with the bonds half made, and refined the lowest, which it also tried at 24 other places. Another learned potential climbed from 32 copies of the lowest tops. DFT tried 2 of the lowest paths, and a lower one may exist. Moves between sites and conformers are taken to be faster than the step. One calculator jumped between all these structures, which is the likely cause of any warning on its trajectory's energy.", "known_errors": ["Against 15 barriers of small molecules on Ru, Rh, Ir and NiAl, derived from measurements (three are those of functionals that match molecular beams, one of them RPBE), the mean absolute error was 0.41 eV (46% of the mean size) in rev-vdW-DF2, 0.50 (55%) in r²SCAN+rVV10, 0.35 (39%) in optB88-vdW and 0.16 (18%) in RPBE. On average rev-vdW-DF2 put the 7 from the gas 0.56 eV (77%) too low, the 5 splittings on the surface 0.29 eV (31%) too low and the 3 recombinations 0.28 eV (22%) too high. In rev-vdW-DF2, 29 differences between them of over 0.2 eV (0.87 on average) were 58% off, and 86% had the right sign. So rev-vdW-DF2 missed our pass mark (0.2 eV and 25%, with differences under 50% off and 85% right in sign). RPBE met it. Trends between faces are barely tested. No measured case had a halogen, a precursor or a large ligand, or was on Mo or a silicide.", "In all 26 whole reactions that were checked against tabulated enthalpies (of metal halides, carbonyls and RuO₄), all four methods put the way from the gaseous precursor to the film too far uphill, by a mean 1.6 to 1.9 eV a molecule (47% to 57% of the mean size). Their spread doesn't show this error, and how it's shared among the steps is unknown.", "A random 162 steps were searched again on PET-MAD alone, about three times as hard and from another seed. In rev-vdW-DF2 its top was over 0.1 eV lower (about 14% of a typical barrier) in 24, and that much higher in 11. Only 10 of the lower ones were converged saddles that lead to the products, and those were at most 0.5 eV lower.", "As a test of the program alone, VASP made r²SCAN+rVV10 single points on the same structures for 1099 steps of smaller fragments without spin. Its barriers differed from our DFT code's by a mean 0.004 eV (0.6% of their mean size), and by at most 0.03."], "outcome": "The top is a saddle that was converged on DFT's forces, with a negative curvature along its mode. DFT relaxations from its two sides gave the structures before and after it. Those could stop at 0.05 eV/Å, so either may be a shelf and no true minimum.", "top_above_the_reactants_eV": {"rev-vdW-DF2": 0.4, "r²SCAN+rVV10": 0.41, "optB88-vdW": 0.38, "RPBE": 0.3, "range": "0.11 eV, 30% of their mean size (0.03 eV without RPBE)"}, "reaction_energy_eV": {"rev-vdW-DF2": -0.49, "r²SCAN+rVV10": -0.64, "optB88-vdW": -0.46, "RPBE": -0.34, "range": "0.30 eV, 62% of their mean size (0.18 eV without RPBE)", "signs": "agree"}, "rates": {"about": "By transition-state theory, at kT/h over the highest in free energy of the top and the two sides, with no tunnelling, diffusion or count of equivalent paths. Where two fragments meet, a constant is per site, and is to be multiplied by both coverages. The adsorbate's atoms vibrate harmonically on a rigid slab, with imaginary modes and those under 50 cm⁻¹ raised to that, which understates the entropy of what is loosely bound.", "°C": [200, 300, 400], "forward": {"rev-vdW-DF2_zero_point_change_to_the_top_eV": -0.06, "rev-vdW-DF2_prefactor_over_the_top_at_300_°C_per_s": "2.1e+13", "log10_rate_constant_per_s": {"rev-vdW-DF2": [9.7, 10.4, 10.9], "r²SCAN+rVV10": [9.6, 10.3, 10.8], "optB88-vdW": [9.9, 10.5, 11.0], "RPBE": [10.8, 11.3, 11.7], "range": [1.2, 1.0, 0.9], "range_without_RPBE": [0.3, 0.2, 0.2]}}, "backward": {"rev-vdW-DF2_zero_point_change_to_the_top_eV": -0.03, "rev-vdW-DF2_prefactor_over_the_top_at_300_°C_per_s": "1.6e+13", "log10_rate_constant_per_s": {"rev-vdW-DF2": [4.0, 5.6, 6.8], "r²SCAN+rVV10": [2.3, 4.3, 5.6], "optB88-vdW": [4.5, 6.0, 7.1], "RPBE": [6.6, 7.8, 8.7], "range": [4.3, 3.5, 3.1], "range_without_RPBE": [2.2, 1.7, 1.5]}}}, "in_rev-vdW-DF2": {"apart": {"Mo(NH2)F6*": "F to 1 Mo (×3); N to 1 Mo", "MoF6*": "Mo to 4 Mo; F to 1 Mo (×4)", "NH2*": "N to 2 Mo"}, "along_the_path": {"before": {"eV_against_the_top_on_the_structures_mesh": -0.38, "parting_Mo1–N8_Å": 2.23, "bonded": "F to 1 Mo (×3); N to 1 Mo"}, "top": {"eV_against_the_top_on_the_structures_mesh": 0.0, "parting_Mo1–N8_Å": 2.96, "bonded": "F to 1 Mo (×3); N to 1 Mo"}, "after": {"eV_against_the_top_on_the_structures_mesh": -0.1, "parting_Mo1–N8_Å": 3.61, "bonded": "F to 1 Mo (×3); N to 1 Mo"}}, "at_the_top": {"bonds_to_the_slab_Å": {"F3–Mo(s)": [2.09], "F4–Mo(s)": [2.07], "F6–Mo(s)": [2.08], "N8–Mo(s)": [2.0]}, "own_bonds_Å": {"Mo1–F2": 1.88, "Mo1–F3": 2.06, "Mo1–F4": 2.12, "Mo1–F5": 1.86, "Mo1–F6": 2.12, "Mo1–F7": 1.86}, "bader_charge_e": -1.67, "bader_charges_e": {"Mo1": 2.5, "F2": -0.6, "F3": -0.7, "F4": -0.71, "F5": -0.56, "F6": -0.71, "F7": -0.56, "N8": -1.09}, "work_function_eV": {"clean": 4.15, "with_it": 5.57}, "d_band_centre_of_the_bonded_atoms_when_clean_eV": -0.3, "moment_of_the_cell_μB": 1.67, "largest_move_of_a_slab_atom_Å": 0.1, "wavenumbers_cm-1": "154i 47 66 72 116 121 142 149 183 190 225 241 248 248 257 283 305 385 389 415 518 534 591 608 639 657 684 1480 3392 3493", "structure_Å": "Mo1 0.00 0.00 2.99; F2 1.06 1.04 4.14; F3 -1.15 -1.15 1.73; F4 -0.85 1.55 1.82; F5 0.33 -1.57 3.94; F6 1.55 -0.85 1.82; F7 -1.57 0.34 3.94; N8 1.89 1.89 1.71; H9 1.41 2.60 2.27; H10 2.59 1.42 2.27; Mo(s) -1.17 -1.17 -0.35; Mo(s) -1.13 1.85 -0.22; Mo(s) 1.85 -1.13 -0.22; Mo(s) 1.89 1.89 -0.29"}}, "notes": ["MoF6* is taken as it lands from the gas, with no full bond from its Mo to the slab. A form with one may be much lower, and may be the one in which it lands on another face."], "doubts": ["Some of these results are doubtful; see the notes after them."], "notes_on_the_results": {"doubts": ["Mo(NH2)F6* has a moment in r²SCAN+rVV10 that differs from rev-vdW-DF2's by over 2 μB, so that energy may include the slab's own magnetism.", "MoF6* has a moment in r²SCAN+rVV10 that differs from rev-vdW-DF2's by over 2 μB, so that energy may include the slab's own magnetism.", "The top has a moment in r²SCAN+rVV10 that differs from rev-vdW-DF2's by over 2 μB, so that energy may include the slab's own magnetism."]}, "run_times": ["a search for a fragment's poses with the learned potential PET-MAD (118 atoms): 1,110 s on 16 vCPUs (Intel Xeon).", "a search for a step's saddles with the learned potential PET-MAD (118 atoms): 2,174 s on 16 vCPUs (AMD EPYC).", "rev-vdW-DF2 search for a saddle and its ends in our DFT code, with the learned potential PET-MAD choosing the steps (118 atoms): 4,350 s on 16 vCPUs (Intel Xeon).", "rev-vdW-DF2 relaxation of a slab in our DFT code (108 atoms): 56 s on 16 vCPUs (AMD EPYC).", "rev-vdW-DF2 single point on a slab in our DFT code, with a search for lower electronic states, 2 runs (108 atoms): 31 to 1,487 s each on 16 vCPUs (AMD EPYC, Intel Xeon).", "r²SCAN+rVV10 single point on a slab in our DFT code, with a search for lower electronic states (108 atoms): 227 s on 16 vCPUs (AMD EPYC).", "optB88-vdW single point on a slab in our DFT code, with a search for lower electronic states (108 atoms): 95 s on 16 vCPUs (Intel Xeon).", "RPBE single point on a slab in our DFT code, with a search for lower electronic states (108 atoms): 122 s on 16 vCPUs (Intel Xeon).", "searches for saddles and their ends with a learned potential, and not DFT (118 atoms): 25 s on one shared H100.", "rev-vdW-DF2 single point on a slab in our DFT code, with a search for lower electronic states (118 atoms): 384 s on 32 vCPUs (AMD EPYC).", "r²SCAN+rVV10 single point on a slab in our DFT code, with a search for lower electronic states (118 atoms): 1,024 s on 32 vCPUs (AMD EPYC).", "optB88-vdW single point on a slab in our DFT code, with a search for lower electronic states (118 atoms): 890 s on 32 vCPUs (Intel Xeon).", "RPBE single point on a slab in our DFT code, with a search for lower electronic states (118 atoms): 278 s on 32 vCPUs (AMD EPYC).", "rev-vdW-DF2 force constants of an adsorbate by finite differences in our DFT code, 2 runs (118 atoms): 971 to 1,398 s each on 16 vCPUs (AMD EPYC, Intel Xeon)."]}